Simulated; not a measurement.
{"formula": "La3BiPN", "space_group": "P2_1/m", "property": "relaxed structure and formation energy", "method": {"name": "r²SCAN+rVV10", "program": "dft"}, "notes": ["A learned potential took the relaxation's first steps, and DFT finished it. No distortion of lower symmetry was looked for, except any that an order of spins or orbitals brings, so the crystal may be unstable against one.", "The values with spin–orbit coupling rest on a further run, with no atom moved. All the others leave it out.", "The hull is built from a list of measured and predicted phases of these elements, in the same method. Most of those were relaxed by a learned potential and then loosely by DFT, which in a few left the potential's cell as it was.", "Without spin–orbit coupling, which lowers free atoms of Tl, Pb, Bi and Po, the cohesive energy is too high.", "A label such as La1 counts that element's sites, in the structure's order.", "Our list of phases has no other structure of this formula, so none was compared."], "caution": "Some of these results are doubtful; see the notes after them.", "values": {"formation_energy_eV_per_atom": -1.51, "energy_above_hull_meV_per_atom": 110, "cohesive_energy_eV_per_atom": 5.44, "band_gap_eV": 0.0, "states_at_fermi_level_per_eV_per_atom": 0.03, "unenhanced_sommerfeld_coefficient_mJ_per_K2_per_mol_of_atoms": 0.08, "density_g_per_cm3": 6.06, "volume_Å3_per_atom": 30.63, "magnetic_order": "none", "formation_energy_with_spin_orbit_eV_per_atom": -1.51, "band_gap_with_spin_orbit_eV": 0.0, "states_at_fermi_level_with_spin_orbit_per_eV_per_atom": 0.04, "dimensions_of_bonding": 3, "is_polar": false, "nearest_neighbours_Å": {"La–N": 2.24, "La–P": 2.86, "La–Bi": 3.28}, "neighbours": {"La1": "3 P (1 at 2.86 and 2 at 2.98 Å) and 2 Bi at 3.28 Å [LaP₃, with angles of 88 and 94°]", "La2": "3 N (1 at 2.33 and 2 at 2.47 Å), 1 P at 3.19 Å, 5 La (2 at 3.63, 1 at 3.75 and 2 at 3.89 Å) and 2 Bi at 3.63 Å", "La3": "1 N at 2.24 Å, 2 P at 3.03 Å, 3 Bi (2 at 3.42 and 1 at 3.67 Å) and 3 La (1 at 3.75 and 2 at 3.89 Å)", "Bi": "7 La at 3.28 to 3.67 Å", "P": "6 La at 2.86 to 3.19 Å [PLa₆ octahedron, uneven bonds, angles 77 to 96°]", "N": "4 La (1 at 2.24, 1 at 2.33 and 2 at 2.47 Å)"}, "lowest_mixture_of_other_formulas": [{"formula": "La2BiN", "space_group": "P4/nmm", "share_of_atoms": 0.667, "formation_energy_eV_per_atom": -1.521, "structure_is_from": "the Materials Project"}, {"formula": "LaP", "space_group": "Fm-3m", "share_of_atoms": 0.333, "formation_energy_eV_per_atom": -1.819, "structure_is_from": "the Materials Project"}], "energy_above_that_mixture_meV_per_atom": 110}, "structure": {"cell": {"a": 9.009, "b": 4.375, "c": 9.627, "beta": 104.38}, "sites": [["La", "2e", 0.059, 0.25, 0.3364], ["La", "2e", 0.3349, 0.25, 0.9742], ["La", "2e", 0.6038, 0.25, 0.3409], ["Bi", "2e", 0.6978, 0.25, 0.7343], ["P", "2e", 0.159, 0.25, 0.6423], ["N", "2e", 0.5893, 0.25, 0.1055]], "relaxed_in": "r²SCAN+rVV10", "before_relaxation": {"source": "a calculated one from the Alexandria database", "space_group": "P2_1/m", "cell": {"a": 9.128, "b": 4.358, "c": 9.725, "beta": 104.05}, "sites": [["La", "2e", 0.0631, 0.25, 0.342], ["La", "2e", 0.3369, 0.25, 0.9754], ["La", "2e", 0.6079, 0.25, 0.3392], ["Bi", "2e", 0.6936, 0.25, 0.7302], ["P", "2e", 0.156, 0.25, 0.6455], ["N", "2e", 0.5876, 0.25, 0.1044]]}}, "notes_on_the_results": {"notes": ["The states at the Fermi level are averaged over about 0.1 eV. Its bands overlap so little that this average may be what gives it most of them, so they and the Sommerfeld coefficient are only rough.", "Through its 3 P, La1 shares edges with 3 La, and corners with 9 La (La–P–La 94 to 173°). Through its 1 P and 3 N, La2 shares edges with 4 La, and corners with 6 La (La–N/P–La 96 to 169°). Through its 2 P and 1 N, La3 shares edges with 3 La, and corners with 7 La (La–N/P–La 92 to 173°). That count leaves out Bi.", "The formation energy is relative to double hcp La, rhombohedral Bi, black P (measured enthalpies usually start from red P or else from white P, which lies higher) and N₂ molecules.", "No lower state came from starting with parallel spins.", "It has no gap, as the valence and conduction bands overlap, by at least 0.03 eV.", "With spin–orbit coupling it has no gap, as the valence and conduction bands overlap by at least 0.03 eV. Without it there is none, as they overlap by at least 0.03 eV. The two overlaps come from different k-points, so a change in them needn't all be the coupling's.", "Its bands, in r²SCAN+rVV10, touch or overlap only slightly, and that functional can close a real gap."], "on_the_method": {"known_error": "On compounds with a large volume per atom in our tests, it missed measured formation enthalpies by 0.06 eV per atom and volumes by 1.7% on average. Its competing phases and elements may have used any of our builds. Put on one zero, their energies agreed within 0.13 meV per atom in nine of ten, but about one magnetic run in fifty ended in another state."}}, "run_times": {"relaxation_and_ground_state": ["The learned potential PET-MAD, first guess at the structure, which DFT may not use (12 atoms): 16 s on 4 vCPUs (AMD EPYC).", "r²SCAN+rVV10 single point, 2 runs (12 atoms): 16 s (80 k-points, light settings) and 19 s (24 k-points, spin-polarised) on 4 vCPUs (AMD EPYC).", "r²SCAN+rVV10 single point, 3 runs (12 atoms): from 9 s (80 k-points, spin-polarised, light settings) to 17 s (240 k-points) on 16 vCPUs (AMD EPYC), summing to 37 s.", "r²SCAN+rVV10 relaxation (12 atoms, 100 k-points, 7 steps): 23 s on 16 vCPUs (AMD EPYC).", "r²SCAN+rVV10 single point with band energies, 3 runs (12 atoms, 140 k-points): from 13 s (bands at 15 k-points) to 20 s (bands at 173 k-points) on 16 vCPUs (AMD EPYC), summing to 47 s.", "r²SCAN+rVV10 single point with density of states (12 atoms, 48 k-points, 384-point k-mesh for the density of states): 19 s on 16 vCPUs (AMD EPYC).", "r²SCAN+rVV10+SOC single point with density of states (12 atoms, 48 k-points, 384-point k-mesh for the density of states): 2.9 min on 16 vCPUs (AMD EPYC).", "r²SCAN+rVV10+SOC single point with band energies, 2 runs (12 atoms, 48 k-points): 24 s (bands at 16 k-points) and 59 s (with a search for the band edges over many further k-points) on 16 vCPUs (AMD EPYC).", "Together these used 1.8 vCPU-hours."]}}